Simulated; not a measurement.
{"formula": "Sc2CoPd", "space_group": "P4/mmm", "property": "relaxed structure and formation energy", "method": {"name": "r²SCAN", "program": "dft", "known_error": "On magnetic metals in our tests, it missed measured formation enthalpies by 0.08 eV per atom and volumes by 2% on average. Its competing phases and elements may have used any of our builds. Put on one zero, their energies agreed within 0.13 meV per atom in nine of ten, but about one magnetic run in fifty ended in another state."}, "notes": ["A learned potential took the relaxation's first steps, and DFT finished it. No distortion of lower symmetry was looked for, except any that an order of spins or orbitals brings, so the crystal may be unstable against one.", "The hull is built from a list of measured and predicted phases of these elements, in the same method. Most of those were relaxed by a learned potential and then loosely by DFT, which in a few left the potential's cell as it was.", "In our tests the cohesive energies of 22 transition metals missed by 0.4 eV per atom on average, and a compound carries its elements' errors in proportion.", "The states at the Fermi level are averaged over about 0.1 eV.", "The formation energy is relative to hcp Sc (ferromagnetic in r²SCAN, unlike the real metal; the moments lower that metal by about 40 meV per Sc atom), ferromagnetic fcc Co (lower in r²SCAN than its usual form) and fcc Pd (ferromagnetic in r²SCAN, unlike the real metal; the moments lower that metal by about 10 meV per Pd atom).", "r²SCAN puts the magnetic metals Cr, Fe and Co too low in energy beside many of their compounds, so one that has been made can seem unstable, most of all where that element is among its competing phases. In our tests, the formation energies of CoSb, Co₂P, Zr₂Co, HfCo₂, FeGe, FeSi and Cr₃Si lay about 0.1 to 0.2 eV per atom above measured ones, but those of Pt's alloys with Cr or Fe (CrPt₃, FePt, FePt₃ and Fe₃Pt) lay about as far below.", "r²SCAN can give a metal moments that are too large, or that the real one lacks, and can choose the wrong order."], "values": {"formation_energy_eV_per_atom": -0.606, "energy_above_hull_meV_per_atom": 31, "cohesive_energy_eV_per_atom": 4.83, "band_gap_eV": 0.0, "states_at_fermi_level_per_eV_per_atom": 0.48, "unenhanced_sommerfeld_coefficient_mJ_per_K2_per_mol_of_atoms": 1.12, "density_g_per_cm3": 6.27, "volume_Å3_per_atom": 16.89, "magnetic_order": "antiferromagnetic", "kind_of_order_is_decided_in_this_method": true, "net_moment_μB_per_formula_unit": 0.0, "dimensions_of_bonding": 3, "is_polar": false, "nearest_neighbours_Å": {"Sc–Co": 2.8, "Sc–Pd": 2.8}, "neighbours": {"Sc": "4 Co at 2.80 Å, 4 Pd at 2.80 Å and 6 Sc (4 at 3.21 and 2 at 3.27 Å)", "Co": "8 Sc at 2.80 Å, 4 Pd at 3.21 Å and 2 Co at 3.27 Å", "Pd": "8 Sc at 2.80 Å, 4 Co at 3.21 Å and 2 Pd at 3.27 Å"}, "lowest_mixture_of_other_formulas": [{"formula": "Sc3Co2Pd", "space_group": "P4/mmm", "share_of_atoms": 0.5, "formation_energy_eV_per_atom": -0.53, "structure_is_from": "Alexandria"}, {"formula": "Sc3CoPd2", "space_group": "P4/mmm", "share_of_atoms": 0.5, "formation_energy_eV_per_atom": -0.721, "structure_is_from": "Alexandria"}], "energy_above_that_mixture_meV_per_atom": 19}, "structure": {"cell": {"a": 4.542, "c": 3.274}, "sites": [["Sc", "2e", 0, 0.5, 0.5], ["Co", "1a", 0, 0, 0], ["Pd", "1c", 0.5, 0.5, 0]], "relaxed_in": "r²SCAN", "before_relaxation": {"source": "a calculated one from the Alexandria database", "space_group": "P4/mmm", "cell": {"a": 4.563, "c": 3.22}, "sites": [["Sc", "2e", 0, 0.5, 0.5], ["Co", "1a", 0, 0, 0], ["Pd", "1c", 0.5, 0.5, 0]]}}, "notes_on_the_results": {"notes": ["The crystal lies 31 meV per atom above another structure of this formula, one from Alexandria in space group P4/mmm too but with its atoms arranged differently. That structure has a formation energy of −0.637 eV per atom and 16.8 Å³ per atom, and is listed with 4 atoms in its primitive cell. On its own mesh of k-points, that structure's gap is zero in r²SCAN."]}, "run_times": {"relaxation_and_ground_state": ["The learned potential PET-OMat, first guess at the structure, which DFT may not use (4 atoms): 8 s on 4 vCPUs (AMD EPYC).", "r²SCAN single point, 13 runs: from 9 s (4 atoms, 648 k-points, spin-polarised, light settings) to 22 s (8 atoms, 7×7×7 k-mesh, spin-polarised, light settings) on 4 vCPUs (Intel Xeon), summing to 3.1 min.", "r²SCAN single point, 4 runs (spin-polarised): from 9 s (16 atoms, 200 k-points, light settings) to 27 s (8 atoms, 1,584 k-points) on 16 vCPUs, summing to 74 s.", "r²SCAN relaxation (4 atoms, 512 k-points, spin-polarised, 4 steps): 23 s on 4 vCPUs (Intel Xeon).", "r²SCAN relaxation, 3 runs (spin-polarised): from 13 s (4 atoms, 3,168 k-points, 5 steps) to 19 s (8 atoms, 1,584 k-points, 4 steps) on 16 vCPUs (AMD EPYC), summing to 50 s.", "r²SCAN single point with band energies (8 atoms, 1,584 k-points, bands at 169 k-points, spin-polarised): 42 s on 16 vCPUs (Intel Xeon).", "Together these used 59 vCPU-minutes."]}}